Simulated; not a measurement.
{"formula": "ZnSnP2", "space_group": "I-42d", "property": "a calculation that gave no result", "of": "the electronic and static permittivities, Born charges and optical vibrations at Γ", "method": {"name": "the dielectric response, starting from the crystal as relaxed in HSEsol", "program": "our DFT code", "in_general": "Perturbation theory gives the electronic permittivity and Born charges, without dispersion corrections. Where it can't take the ground state's functional, the crystal is relaxed in another. Harmonic vibrations give the ions' part. Against measurements, r²SCAN's electronic permittivity was typically 5% off (HSE06's 2%), at worst 31% high or 66% low, and the top frequency 3%. Across 120 crystals, r²SCAN's static permittivity was typically 4% off below 20, and 21% above. Our DFT code gives the electrons' response and force constants. A repeat uses VASP. Our own scripts take slopes where VASP gives only forces or Berry phases, impose symmetry and sum rules, find the modes, and apply Gonze and Lee's formulas."}, "notes": ["Its times may leave out other runs that it had begun."], "structure": {"cell": {"a": 5.618, "c": 11.243}, "sites": [["Zn", "4a", 0, 0, 0], ["Sn", "4b", 0, 0, 0.5], ["P", "8d", 0.2307, 0.25, 0.125]], "relaxed_in": "HSEsol", "starting_structure": "a calculated one from the Materials Project"}, "notes_on_the_results": {"notes": ["It was stopped before it finished."]}, "run_times": {"this_calculation": ["Our DFT code, HSEsol DFPT Γ-point phonons with their ground state (8 atoms, 32 k-points): 12 min on 16 vCPUs (Intel Xeon).", "Our DFT code, r²SCAN DFPT Γ-point phonons with their ground state (8 atoms, 32 k-points): 86 s on 4 vCPUs (AMD EPYC).", "Our DFT code, r²SCAN DFPT Γ-point phonons with their ground state (8 atoms, 147 k-points): 3.0 min on 16 vCPUs (Intel Xeon).", "Our DFT code, HSEsol single point (8 atoms, 75 k-points): 38 s on 16 vCPUs (AMD EPYC).", "Our DFT code, HSEsol DFPT permittivity and Born charges with their ground state (8 atoms, 75 k-points): 6.8 min on 16 vCPUs (AMD EPYC).", "Our DFT code, HSEsol DFPT permittivity and Born charges with their ground state, unfinished (8 atoms, 6×6×6 k-mesh): 5.0 h on 16 vCPUs (AMD EPYC).", "Together these used 86 vCPU-hours."]}}